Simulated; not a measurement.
{"formula": "Cs2AgAuTe2", "space_group": "P-6m2", "property": "band gap", "method": {"name": "HSE06, without phonons or spin–orbit coupling, but for the values that name the coupling", "program": "dft", "known_error": "In our tests on 80 compounds of Cu or Ag, HSE06 missed the measured gap by 0.35 eV on average, and was usually too narrow."}, "notes": ["The change that spin–orbit coupling makes to the gap is from HSE06 made self-consistent with it.", "The remaining notes are on the crystal's structure and ground state.", "The ground state's two gaps alone don't show whether spin–orbit coupling has inverted the bands.", "r²SCAN+rVV10 puts Cu's and Ag's filled d levels too high, so such a compound's gap is typically 0.6 to 1.1 eV too narrow, and can close."], "caution": "Some of these results are doubtful; see the notes after them.", "structure": {"cell": {"a": 4.766, "c": 11.026}, "sites": [["Cs", "2g", 0, 0, 0.2504], ["Ag", "1c", "1/3", "2/3", 0], ["Au", "1f", "2/3", "1/3", 0.5], ["Te", "1d", "1/3", "2/3", 0.5], ["Te", "1e", "2/3", "1/3", 0]], "relaxed_in": "r²SCAN+rVV10", "starting_structure": "a calculated one from the Open Quantum Materials Database"}, "values": {"band_gap_eV": 0.24, "gap_type": "direct", "valence_top_at": "Γ", "conduction_bottom_at": "Γ", "least_direct_gap_eV": 0.24, "band_gap_with_spin_orbit_eV": 0.1, "least_direct_gap_with_spin_orbit_eV": 0.1}, "ground_state": {"method": "r²SCAN+rVV10", "program": "dft", "energy_above_hull_meV_per_atom": 14, "band_gap_eV": 0.0, "band_gap_with_spin_orbit_eV": 0.07, "magnetic_order": "none"}, "notes_on_the_results": {"notes": ["In so narrow a gap the coupling may have inverted the bands, which this calculation doesn't check."]}, "run_times": {"this_property": ["HSE06 single point with band energies, 2 runs (6 atoms, 108 k-points): 42 s (bands at 3 k-points) and 51 s (bands at 4 k-points) on 16 vCPUs (Intel Xeon).", "HSE06 single point (6 atoms, 108 k-points): 59 s on 16 vCPUs (Intel Xeon).", "HSE06+SOC single point with band energies, 3 runs (6 atoms, 108 k-points): from 4.4 min (bands at 2 k-points) to 6.5 min (bands at 3 k-points) on 32 vCPUs (Intel Xeon), summing to 17 min.", "Together these used 9.6 vCPU-hours."]}}